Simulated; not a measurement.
{"formula": "GdBi4O8", "space_group": "Cm", "property": "Bader charges", "method": {"name": "r²SCAN, with Bader's analysis of the density", "program": "our DFT code", "known_error": "In our tests on over 100 crystals, our DFT code's and VASP's mean charges of an element differed by 0.01 e in the median, and by about 0.3 e at most, in perchlorates, where our DFT code's match a calculation with all the electrons."}, "notes": ["Sites are numbered by element in the order of the structure's list, and are given only where an element's atoms differ by 0.05 e or more.", "A Bader charge is not an oxidation state: in a salt it's usually smaller, and in an alloy it also counts how the atoms share the space.", "Our own script averages the atoms' charges, and gives any maximum of the density on a bond between two like atoms of a non-metal or metalloid to those atoms.", "Electrons between the atoms, as in an electride, count as an atom's unless the density has a maximum there.", "The values leave out spin–orbit coupling.", "The remaining notes are on the crystal's structure and ground state.", "The ground state's two gaps alone don't show whether spin–orbit coupling has inverted the bands.", "Without a U, r²SCAN can turn an insulating oxide or halide with moments into a metal.", "r²SCAN can choose the wrong magnetic order in a metal."], "caution": "The crystal's structure or ground state is in some doubt; see the notes after the results.", "structure": {"cell": {"a": 13.499, "b": 3.713, "c": 9.882, "beta": 120.76}, "sites": [["Gd", "2a", 0, 0, 0], ["Bi", "2a", 0.1596, 0, 0.745], ["Bi", "2a", 0.3866, 0, 0.6293], ["Bi", "2a", 0.5451, 0, 0.359], ["Bi", "2a", 0.7721, 0, 0.1842], ["O", "2a", 0.1568, 0, 0.5128], ["O", "2a", 0.1887, 0, 0.0297], ["O", "2a", 0.3491, 0, 0.3372], ["O", "2a", 0.3925, 0, 0.8593], ["O", "2a", 0.5654, 0, 0.6393], ["O", "2a", 0.6041, 0, 0.1789], ["O", "2a", 0.9311, 0, 0.1724], ["O", "2a", 0.9808, 0, 0.7396]], "relaxed_in": "r²SCAN", "starting_structure": "a calculated one from the Materials Project"}, "values": {"mean_charges_e": {"Gd": 2.18, "Bi": 1.97, "O": -1.26}, "charges_of_unlike_sites_e": {"Bi1": 1.9, "Bi2": 1.9, "Bi3": 1.95, "Bi4": 2.15, "O1": -1.28, "O2": -1.21, "O3": -1.18, "O4": -1.35, "O5": -1.24, "O6": -1.29, "O7": -1.27, "O8": -1.26}, "mean_basin_volumes_Å3": {"Gd": 14.9, "Bi": 19.4, "O": 15.0}}, "ground_state": {"method": "r²SCAN", "program": "our DFT code", "energy_above_hull_meV_per_atom": 111, "magnetic_order": "antiferromagnetic", "kind_of_order_is_decided_in_this_method": false}, "notes_on_the_results": {"notes": ["The remaining notes are on the crystal's structure and ground state.", "The magnetic order is undecided, since the lowest states are too close to rank with confidence."]}, "run_times": {"this_property": ["Our DFT code, r²SCAN single point with Bader charges (26 atoms, 240 k-points, spin-polarised): 4.1 min on 16 vCPUs (AMD EPYC)."]}}